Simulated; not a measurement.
{"formula": "KLiSe", "space_group": "P4/nmm", "property": "infrared spectrum", "method": {"name": "r²SCAN, from the harmonic vibrations at Γ and the Born charges", "program": "dft", "known_error": "In our tests of r²SCAN on 200 measured infrared and Raman lines of 41 crystals, half of the frequencies were within 1.6% and nine in ten within 7%, soft ones worst, but no intensity was compared with a measurement."}, "notes": ["By symmetry, the optical modes are 2A1g + B1g + 3Eg, seen in Raman spectra alone; and 2A2u + 2Eu, seen in infrared spectra alone.", "Only a few kinds of bond are examined in naming a mode's motion, so it may also stretch others.", "The lines are at their harmonic, transverse frequencies. Stability away from Γ wasn't calculated. Intensities are areas, averaged over directions and for a mole of the formula as it's written. A relative one has the largest as 100, and is null where symmetry forbids the line. Brackets give the direction of the field that is absorbed. Only the main shares of the kinetic energy are given.", "The remaining notes are on the crystal's structure and ground state.", "The gap in r²SCAN is typically 20 to 30% too narrow, by our tests."], "caution": "The crystal's structure or ground state is in some doubt; see the notes after the results.", "values": {"infrared_active_lines": 4, "strongest_line_cm-1": 271, "its_intensity_km_per_mol": 354, "total_intensity_km_per_mol": 589, "highest_polar_longitudinal_frequency_cm-1": 388, "lines": [{"frequency_cm-1": 92, "symmetry": "Eg", "relative_intensity": null, "raman_active": true, "kinetic_energy": "Se 52%, K 48%"}, {"frequency_cm-1": 116, "symmetry": "A2u (∥ c)", "relative_intensity": 22, "raman_active": false, "kinetic_energy": "K 66%, Se 34%"}, {"frequency_cm-1": 119, "symmetry": "A1g", "relative_intensity": null, "raman_active": true, "kinetic_energy": "Se 55%, K 45%"}, {"frequency_cm-1": 120, "symmetry": "Eu (⊥ c)", "relative_intensity": 29, "raman_active": false, "kinetic_energy": "K 68%, Se 31%"}, {"frequency_cm-1": 130, "symmetry": "Eg", "relative_intensity": null, "raman_active": true, "kinetic_energy": "K 51%, Se 47%"}, {"frequency_cm-1": 135, "symmetry": "A1g", "relative_intensity": null, "raman_active": true, "kinetic_energy": "K 55%, Se 45%"}, {"frequency_cm-1": 271, "symmetry": "Eu (⊥ c)", "relative_intensity": 100, "raman_active": false, "kinetic_energy": "Li 93%", "motion": "stretches Li–Se"}, {"frequency_cm-1": 298, "symmetry": "B1g", "relative_intensity": null, "raman_active": true, "kinetic_energy": "Li 100%", "motion": "stretches Li–Se"}, {"frequency_cm-1": 321, "symmetry": "Eg", "relative_intensity": null, "raman_active": true, "kinetic_energy": "Li 98%", "motion": "stretches Li–Se"}, {"frequency_cm-1": 372, "symmetry": "A2u (∥ c)", "relative_intensity": 16, "raman_active": false, "kinetic_energy": "Li 94%", "motion": "stretches Li–Se"}]}, "structure": {"origin_choice": 2, "cell": {"a": 4.498, "c": 7.227}, "sites": [["K", "2c", 0.25, 0.25, 0.3387], ["Li", "2a", 0.75, 0.25, 0], ["Se", "2c", 0.25, 0.25, 0.8076]], "relaxed_in": "r²SCAN", "starting_structure": "a measured one from the Crystallography Open Database"}, "ground_state": {"method": "r²SCAN", "program": "dft", "energy_above_hull_meV_per_atom": 0, "magnetic_order": "none"}, "notes_on_the_results": {"notes": ["The Born charges, as means over directions and each element's atoms, are 1.09 for K, 0.90 for Li and −1.99 for Se.", "The remaining notes are on the crystal's structure and ground state.", "Learned potentials relaxed some other structures of this formula and put them higher, and DFT didn't calculate them, so one may still be lower."]}, "run_times": {"this_property": ["r²SCAN DFPT Γ-point phonons, permittivity and Born charges with their ground state (6 atoms, 64 k-points, further k-points of its own for the field's response): 31 s on 4 vCPUs (AMD EPYC)."]}}